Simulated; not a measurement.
{"formula": "Sc4Sn2N", "space_group": "I4/mmm", "property": "relaxed structure and formation energy", "method": {"name": "r²SCAN", "program": "dft", "known_error": "On alloys and other crystals with few anions or none in our tests, it missed measured formation enthalpies by 0.05 eV per atom and volumes by 1.5% on average. Its competing phases and elements may have used any of our builds. Put on one zero, their energies agreed within 0.13 meV per atom in nine of ten, but about one magnetic run in fifty ended in another state."}, "notes": ["A learned potential took the relaxation's first steps, and DFT finished it. No distortion of lower symmetry was looked for, except any that an order of spins or orbitals brings, so the crystal may be unstable against one.", "The values with spin–orbit coupling rest on a further run, with no atom moved and the spins started along c. All the others leave it out.", "The hull is built from a list of measured and predicted phases of these elements, in the same method. Most of those were relaxed by a learned potential and then loosely by DFT, which in a few left the potential's cell as it was.", "In our tests the cohesive energies of 22 transition metals missed by 0.4 eV per atom on average, and a compound carries its elements' errors in proportion.", "The states at the Fermi level are averaged over about 0.1 eV.", "A label such as Sc1 counts that element's sites, in the structure's order.", "The formation energy is relative to hcp Sc (ferromagnetic in r²SCAN, unlike the real metal; the moments lower that metal by about 40 meV per Sc atom), grey Sn and N₂ molecules.", "Our list of phases has no other structure of this formula, so none was compared."], "caution": "Some of these results are doubtful; see the notes after them.", "structure": {"cell": {"a": 4.373, "c": 14.956}, "sites": [["Sc", "4c", 0, 0.5, 0], ["Sc", "4e", 0, 0, 0.1541], ["Sn", "4e", 0, 0, 0.3551], ["N", "2a", 0, 0, 0]], "relaxed_in": "r²SCAN", "before_relaxation": {"source": "a calculated one from the Alexandria database", "space_group": "I4/mmm", "cell": {"a": 4.394, "c": 14.989}, "sites": [["Sc", "4c", 0, 0.5, 0], ["Sc", "4e", 0, 0, 0.153], ["Sn", "4e", 0, 0, 0.3547], ["N", "2a", 0, 0, 0]]}}, "values": {"formation_energy_eV_per_atom": -1.15, "energy_above_hull_meV_per_atom": 5, "cohesive_energy_eV_per_atom": 5.07, "band_gap_eV": 0.0, "states_at_fermi_level_per_eV_per_atom": 0.75, "unenhanced_sommerfeld_coefficient_mJ_per_K2_per_mol_of_atoms": 1.76, "density_g_per_cm3": 5.01, "volume_Å3_per_atom": 20.43, "magnetic_order": "ferromagnetic", "kind_of_order_is_decided_in_this_method": false, "net_moment_μB_per_formula_unit": 0.62, "formation_energy_with_spin_orbit_eV_per_atom": -1.151, "band_gap_with_spin_orbit_eV": 0.0, "states_at_fermi_level_with_spin_orbit_per_eV_per_atom": 0.75, "dimensions_of_bonding": 3, "is_polar": false, "nearest_neighbours_Å": {"Sc–N": 2.19, "Sc–Sn": 3.01}, "neighbours": {"Sc1": "2 N at 2.19 Å (180° apart), 4 Sn at 3.08 Å and 8 Sc (4 at 3.09 and 4 at 3.18 Å)", "Sc2": "1 N at 2.30 Å, 5 Sn (1 at 3.01 and 4 at 3.10 Å) and 4 Sc at 3.18 Å", "Sn": "9 Sc (1 at 3.01, 4 at 3.08 and 4 at 3.10 Å)", "N": "6 Sc (4 at 2.19 and 2 at 2.30 Å) [NSc₆ octahedron]"}, "lowest_mixture_of_other_formulas": [{"formula": "Sc5Sn3", "space_group": "P6_3/mcm", "share_of_atoms": 0.49, "formation_energy_eV_per_atom": -0.753, "structure_is_from": "the Materials Project"}, {"formula": "ScN", "space_group": "Fm-3m", "share_of_atoms": 0.286, "formation_energy_eV_per_atom": -2.18, "structure_is_from": "the Materials Project"}, {"formula": "Sc6Sn5", "space_group": "Ibam", "share_of_atoms": 0.225, "formation_energy_eV_per_atom": -0.729, "structure_is_from": "the Materials Project"}], "energy_above_that_mixture_meV_per_atom": 5}, "notes_on_the_results": {"notes": ["The relaxed crystal is itself among the listed phases, one from Alexandria.", "The magnetic order is undecided, since the lowest states are too close to rank with confidence. DFT often gives a metal weak moments that the real one lacks, so this one's may not be real."]}, "run_times": {"relaxation_and_ground_state": ["The learned potential PET-MAD, first guess at the structure, which DFT may not use (7 atoms): 17 s on 4 vCPUs (AMD EPYC).", "r²SCAN single point, 13 runs: from 7 s (7 atoms, 243 k-points, light settings) to 48 s (7 atoms, 800 k-points, spin-polarised) on 4 vCPUs, summing to 3.7 min.", "r²SCAN relaxation, 2 runs (7 atoms): 26 s (800 k-points, 4 steps) and 36 s (288 k-points, spin-polarised, 5 steps) on 4 vCPUs (Intel Xeon Platinum 8488C).", "r²SCAN single point with band energies (7 atoms, 800 k-points, bands at 172 k-points, spin-polarised): 39 s on 4 vCPUs (Intel Xeon 6975P-C).", "r²SCAN single point with density of states (7 atoms, 147 k-points, 1,176-point k-mesh for the density of states, spin-polarised): 13 s on 4 vCPUs (AMD EPYC).", "r²SCAN+SOC single point with density of states (7 atoms, 147 k-points, 1,176-point k-mesh for the density of states): 49 s on 4 vCPUs (Intel Xeon 6975P-C).", "Together these used 27 vCPU-minutes."]}}